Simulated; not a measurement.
{"formula": "TmZn", "space_group": "Pm-3m", "property": "the elastic constants, and the bulk, shear and Young's moduli, in HSE06", "method": {"name": "small strains in HSE06, starting from the crystal as relaxed in HSE06", "program": "dft", "run_in": "HSE06", "as_run": ["The DFT code strained the relaxed crystal in HSE06. Its stresses are corrected for a coarse k-mesh by runs of r²SCAN. r²SCAN has next to no gap there, so that correction is rough."], "in_general": "The crystal is relaxed in HSE06, with D3 dispersion if its ground state is in HSE06+D3 or has layers, chains or molecules, and strained slightly along each independent direction, in its magnetic order. Each cell's atoms are relaxed on a coarse k-mesh, and r²SCAN's change of stress on a fine one corrects for that, except in magnetic, correlated or nearly gapless insulators. The moduli are Hill's means at 0 K. The DFT code relaxes the crystal and each strained cell's atoms, and gives the stresses. Our own scripts combine them and fit the constants.", "caveats": ["Our PAW files hold the 4f electrons of Tm in the core, as those of a trivalent ion, so its 4f moments and levels are left out unless a method treats that shell by name."]}, "caution": "Some of these results are doubtful; see the notes after them.", "values": {"bulk_modulus_in_HSE06_in_GPa": 67, "shear_modulus_in_HSE06_in_GPa": 42, "Young's_modulus_in_HSE06_in_GPa": 105}, "structure": {"cell": {"a": 3.526}, "sites": [["Tm", "1a", 0, 0, 0], ["Zn", "1b", 0.5, 0.5, 0.5]], "relaxed_in": "HSE06", "starting_structure": "a measured one from the Crystallography Open Database"}, "notes_on_the_results": {"notes": ["The DFT code strained the relaxed crystal in HSE06. Its stresses are corrected for a coarse k-mesh by runs of r²SCAN. r²SCAN has next to no gap there, so that correction is rough.", "Elastic constants in GPa (atoms relaxed under strains of about 2%): C₁₁ = 102, C₁₂ = 49.3, C₄₄ = 57.6.", "A polycrystal, by Hill's mean: bulk modulus 67.0 GPa, shear modulus 42.2 GPa, Young's modulus 105 GPa, Poisson's ratio 0.24.", "With 1,372 k-points on the coarse mesh in place of 1,331, the bulk and shear moduli are 66.9 and 42.1 GPa, and single strains' stiffnesses move by up to 1%.", "Held at the hybrid's lattice and not its own, and with its atoms relaxed, r²SCAN gives a bulk modulus of 63.6 GPa and a shear modulus of 39.2 GPa."], "on_the_method": {"caveats": ["With 1,372 k-points on the coarse mesh in place of 1,331, the bulk and shear moduli are 66.9 and 42.1 GPa, and single strains' stiffnesses move by up to 1%."]}}, "run_times": {"this_calculation": ["r²SCAN relaxation in a fixed cell for the elastic constants (2 atoms, 23×23×23 k-mesh, 1 step): 13 s on 4 vCPUs (Intel Xeon).", "r²SCAN relaxation in a fixed cell for the elastic constants, 2 runs (2 atoms, 23×23×23 k-mesh, 1 step): 9 s each on 16 vCPUs (AMD EPYC).", "HSE06 relaxation in a fixed cell for the elastic constants, 2 runs (2 atoms, 11×11×11 k-mesh, 1 step): 86 s to 1.9 min each on 16 vCPUs.", "r²SCAN single point for the elastic constants, 6 runs (2 atoms): from 6 s (1,372 k-points) to 41 s (23×23×23 k-mesh) on 4 vCPUs (Intel Xeon), summing to 1.8 min.", "HSE06 single point for the elastic constants, 2 runs (2 atoms, 1,372 k-points): 1.9 to 2.4 min each on 16 vCPUs.", "Together these used 2.2 vCPU-hours."]}}